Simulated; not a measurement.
{"formula": "VTe4", "space_group": "P4/mcc", "property": "relaxed structure and formation energy", "method": {"name": "r²SCAN+rVV10", "program": "dft", "known_error": "On compounds with a large volume per atom in our tests, it missed measured formation enthalpies by 0.06 eV per atom and volumes by 1.7% on average. Its competing phases and elements may have used any of our builds. Put on one zero, their energies agreed within 0.13 meV per atom in nine of ten, but about one magnetic run in fifty ended in another state."}, "notes": ["A learned potential took the relaxation's first steps, and DFT finished it. No distortion of lower symmetry was looked for, except any that an order of spins or orbitals brings, so the crystal may be unstable against one.", "The values with spin–orbit coupling rest on a further run, with no atom moved and the spins started along c. All the others leave it out.", "The hull is built from a list of measured and predicted phases of these elements, in the same method. Most of those were relaxed by a learned potential and then loosely by DFT, which in a few left the potential's cell as it was.", "In our tests the cohesive energies of 22 transition metals missed by 0.4 eV per atom on average, and a compound carries its elements' errors in proportion.", "The formation energy is relative to bcc V and trigonal Te.", "Its gap is called direct or indirect in the zone of the magnetic cell, which is twice as large as the crystal's primitive cell and folds its bands.", "r²SCAN+rVV10 can choose the wrong magnetic order, or give one to a crystal that really has none."], "caution": "Some of these results are doubtful; see the notes after them.", "structure": {"cell": {"a": 6.391, "c": 7.184}, "sites": [["V", "2a", 0, 0, 0.25], ["Te", "8m", 0.1408, 0.3173, 0]], "relaxed_in": "r²SCAN+rVV10", "before_relaxation": {"source": "a calculated one, made by putting other elements into a structure from the Materials Project or the Crystallography Open Database and relaxing it with the learned potential PET-OMat", "space_group": "P4/mcc", "cell": {"a": 6.525, "c": 6.755}, "sites": [["V", "2a", 0, 0, 0.25], ["Te", "8m", 0.1382, 0.3154, 0]]}}, "values": {"formation_energy_eV_per_atom": -0.242, "energy_above_hull_meV_per_atom": 86, "cohesive_energy_eV_per_atom": 3.23, "band_gap_eV": 0.25, "gap_is_direct": false, "least_direct_gap_eV": 0.51, "density_g_per_cm3": 6.35, "volume_Å3_per_atom": 29.35, "magnetic_order": "antiferromagnetic", "kind_of_order_is_decided_in_this_method": true, "net_moment_μB_per_formula_unit": 0.0, "formation_energy_with_spin_orbit_eV_per_atom": -0.237, "band_gap_with_spin_orbit_eV": 0.27, "dimensions_of_bonding": 3, "is_polar": false, "nearest_neighbours_Å": {"V–Te": 2.85}, "neighbours": {"V": "8 Te at 2.85 Å [distorted VTe₈ square antiprism]", "Te": "2 V at 2.85 Å and 3 Te (1 at 2.95 and 2 at 3.14 Å)"}, "shortest_distances_of_other_pairs_Å": {"V–V": 3.59}, "lowest_mixture_of_other_formulas": [{"formula": "VTe2", "space_group": "Pa-3", "share_of_atoms": 0.6, "formation_energy_eV_per_atom": -0.547, "structure_is_by_analogy": true}, {"formula": "Te", "share_of_atoms": 0.4}], "energy_above_that_mixture_meV_per_atom": 86}, "notes_on_the_results": {"notes": ["Through its 8 Te, V shares faces with 2 V.", "Learned potentials relaxed some other structures of this formula and put them higher, and DFT didn't calculate them, so one may still be lower. The nearest is in space group C2/c, and is estimated to lie about 40 meV per atom higher.", "The relaxed crystal is itself among the listed phases, one built by analogy.", "Calculated moments can open a gap as narrow as this crystal's in one that is really a metal, as r²SCAN's do in TaSe₂, though a real gap may also be wider."]}, "run_times": {"relaxation_and_ground_state": ["r²SCAN+rVV10 single point, 6 runs: from 12 s (10 atoms, 150 k-points, light settings) to 63 s (20 atoms, 160 k-points, spin-polarised) on 4 vCPUs, summing to 2.7 min.", "r²SCAN+rVV10 single point, 11 runs (spin-polarised): from 6 s (10 atoms, 180 k-points, light settings) to 18 s (10 atoms, 320 k-points) on 16 vCPUs, summing to 2.1 min.", "r²SCAN+rVV10 relaxation, 2 runs (10 atoms, 128 k-points): 26 s (7 steps) and 80 s (spin-polarised, 8 steps) on 4 vCPUs (Intel Xeon).", "r²SCAN+rVV10 relaxation, 3 runs (spin-polarised): from 11 s (10 atoms, 128 k-points, 2 steps) to 20 s (20 atoms, 36 k-points, 6 steps) on 16 vCPUs, summing to 44 s.", "r²SCAN+rVV10 single point with band energies (20 atoms, 160 k-points, bands at 44 k-points, spin-polarised): 4 s on one H100 GPU.", "r²SCAN+rVV10 single point with band energies, 3 runs (20 atoms, spin-polarised): from 16 s (24 k-points, bands at 13 k-points) to 74 s (160 k-points, bands at 44 k-points) on 16 vCPUs, summing to 2.2 min.", "r²SCAN+rVV10 single point with band energies, 2 runs (20 atoms, 160 k-points, spin-polarised): 70 s (bands at 25 k-points) and 83 s (bands at 15 k-points) on 4 vCPUs.", "r²SCAN+rVV10+SOC single point with band energies (20 atoms, 24 k-points, bands at 13 k-points): 19 s on one H100 GPU.", "Together these used 1.8 vCPU-hours and 23 s of an H100."]}}